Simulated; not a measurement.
{"formula": "V6WMo3", "space_group": "P2_1/m", "property": "plasma frequency and Fermi velocity", "method": {"name": "r²SCAN", "program": "The DFT code and BoltzTraP2 26.3.1", "known_error": "In our tests on 28 metals, its plasma frequencies missed the measured ones by 13% in the median and were mostly too high, most of all in the magnets Fe and FeSn, at 1.7 and 2.6 times the measured."}, "notes": ["BoltzTraP2 interpolated the bands from 11224 irreducible k-points. The sums over the Fermi surface are at 300 K, without spin–orbit coupling. The plasma frequency is Drude's, unscreened. All electrons are taken to have one mean free path λ, which isn't calculated. Correlations that make electrons heavier are left out.", "These are the figures of the magnetic order that is given, and can change much with that order.", "The remaining notes are on the crystal's structure and ground state.", "r²SCAN can give a metal moments that are too large, or that the real one lacks, and can choose the wrong order."], "caution": "Some of these results are doubtful; see the notes after them.", "values": {"plasma_frequency_eV": 5.29, "rms_fermi_velocity_1e5_m_per_s": 4.27, "resistivity_times_mean_free_path_1e-16_ohm_m2": 8.65, "lowest_plasma_frequency_eV": 5.15, "highest_plasma_frequency_eV": 5.4, "resistivity_times_mean_free_path_along_best_axis_1e-16_ohm_m2": 8.34, "resistivity_times_mean_free_path_along_worst_axis_1e-16_ohm_m2": 9.33, "spin_polarisation_of_current_percent": 30}, "structure": {"cell": {"a": 7.472, "b": 4.301, "c": 9.157, "beta": 105.77}, "sites": [["V", "2e", 0.0502, 0.25, 0.4005], ["V", "2e", 0.2487, 0.25, -0.001], ["V", "2e", 0.3517, 0.25, 0.2978], ["V", "2e", 0.4496, 0.25, 0.5993], ["V", "2e", 0.6518, 0.25, 0.2016], ["V", "2e", 0.8501, 0.25, 0.7997], ["W", "2e", 0.551, 0.25, 0.8981], ["Mo", "2e", 0.1504, 0.25, 0.698], ["Mo", "2e", 0.7445, 0.25, 0.5031], ["Mo", "2e", 0.953, 0.25, 0.1022]], "relaxed_in": "r²SCAN", "starting_structure": "a calculated one from the Alexandria database"}, "ground_state": {"method": "r²SCAN", "program": "dft", "energy_above_hull_meV_per_atom": 9, "magnetic_order": "ferromagnetic"}, "notes_on_the_results": {"notes": ["The plasma frequency is 5.40 eV at 17° from a, 5.30 along b and 5.15 at 17° from the normal to the ab plane, with a root mean square of 5.29.", "The resistivity times λ is 8.34 × 10⁻¹⁶ Ω m² at 11° from a, 8.35 along b and 9.33 at 11° from the normal to the ab plane, with a harmonic mean of 8.65.", "The mean plasma frequency is 4.26 eV for the majority spin and 3.12 eV for the minority spin, which add in squares. In these sums the two spins have 0.31 and 0.52 states per eV and atom, with root-mean-square velocities of 5.65 and 3.19 × 10⁵ m/s. With one relaxation time, the current's spin polarisation is 30%, in favour of the majority spin.", "These figures aren't quite converged: between the two densest k-meshes that were used, the lowest, the middle and the highest plasma frequency differ by 0.20, 0.19 and 0.15 eV, and their root mean square by 3%."]}, "run_times": {"this_property": ["r²SCAN single point with band energies, 59 runs (20 atoms, 400 k-points, spin-polarised): from 93 s (bands at 80 k-points) to 5.5 min (bands at 340 k-points) on 16 vCPUs, summing to 2.3 h.", "BoltzTraP2, band interpolation and Boltzmann transport, 4 runs (20 atoms): from 7 s (31 bands, 80 irreducible k-points) to 20 s (35 bands, 1,408 irreducible k-points) on 4 vCPUs (Intel Xeon), summing to 44 s.", "BoltzTraP2, band interpolation and Boltzmann transport, 2 runs (20 atoms, 35 bands): 55 s (3,938 irreducible k-points) and 6.8 min (11,224 irreducible k-points) on 32 vCPUs (Intel Xeon).", "Together these used 41 vCPU-hours."]}}